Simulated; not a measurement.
{"formula": "MnVTe4", "space_group": "P2/m", "property": "relaxed structure and formation energy", "method": {"name": "r²SCAN+rVV10", "program": "dft", "known_error": "On layered crystals in our tests, it missed measured formation enthalpies by 0.08 eV per atom and volumes by 1.9% on average. Its competing phases and elements may have used any of our builds. Put on one zero, their energies agreed within 0.13 meV per atom in nine of ten, but about one magnetic run in fifty ended in another state."}, "notes": ["A learned potential took the relaxation's first steps, and DFT finished it. No distortion of lower symmetry was looked for, except any that an order of spins or orbitals brings, so the crystal may be unstable against one.", "The values with spin–orbit coupling rest on a further run, with no atom moved and the spins started along c. All the others leave it out.", "The hull is built from a list of measured and predicted phases of these elements, in the same method. Most of those were relaxed by a learned potential and then loosely by DFT, which in a few left the potential's cell as it was.", "In our tests the cohesive energies of 22 transition metals missed by 0.4 eV per atom on average, and a compound carries its elements' errors in proportion.", "The states at the Fermi level are averaged over about 0.1 eV.", "A label such as Te1 counts that element's sites, in the structure's order.", "The formation energy is relative to antiferromagnetic δ-Mn (lower in r²SCAN+rVV10 than its usual form), bcc V and trigonal Te.", "Our list of phases has no other structure of this formula, so none was compared.", "r²SCAN+rVV10 can give a metal moments that are too large, or that the real one lacks, and can choose the wrong order."], "values": {"formation_energy_eV_per_atom": -0.438, "energy_above_hull_meV_per_atom": 40, "cohesive_energy_eV_per_atom": 3.51, "band_gap_eV": 0.0, "states_at_fermi_level_per_eV_per_atom": 0.37, "unenhanced_sommerfeld_coefficient_mJ_per_K2_per_mol_of_atoms": 0.88, "density_g_per_cm3": 6.5, "volume_Å3_per_atom": 26.26, "magnetic_order": "ferromagnetic", "kind_of_order_is_decided_in_this_method": true, "net_moment_μB_per_formula_unit": 4.59, "formation_energy_with_spin_orbit_eV_per_atom": -0.44, "band_gap_with_spin_orbit_eV": 0.0, "states_at_fermi_level_with_spin_orbit_per_eV_per_atom": 0.38, "dimensions_of_bonding": 2, "is_polar": false, "nearest_neighbours_Å": {"Mn–Te": 2.68, "V–Te": 2.72}, "neighbours": {"Mn": "6 Te (4 at 2.68 and 2 at 2.74 Å) [MnTe₆ octahedron]", "V": "6 Te at 2.72 Å [VTe₆ octahedron]", "Te1": "2 V at 2.72 Å and 1 Mn at 2.74 Å", "Te2": "2 Mn at 2.68 Å and 1 V at 2.72 Å"}, "shortest_distances_of_other_pairs_Å": {"Mn–Mn": 3.75, "V–V": 3.75, "Mn–V": 3.86}, "lowest_mixture_of_other_formulas": [{"formula": "VTe2", "space_group": "Pa-3", "share_of_atoms": 0.5, "formation_energy_eV_per_atom": -0.547, "structure_is_by_analogy": true}, {"formula": "MnTe2", "space_group": "P-3m1", "share_of_atoms": 0.5, "formation_energy_eV_per_atom": -0.41, "structure_is_by_analogy": true}], "energy_above_that_mixture_meV_per_atom": 40}, "structure": {"cell": {"a": 6.236, "b": 3.75, "c": 6.739, "beta": 91.16}, "sites": [["Mn", "1a", 0, 0, 0], ["V", "1f", 0, 0.5, 0.5], ["Te", "2m", 0.2564, 0, 0.3348], ["Te", "2n", 0.2478, 0.5, 0.8369]], "relaxed_in": "r²SCAN+rVV10", "before_relaxation": {"source": "a calculated one from the Alexandria database", "space_group": "P2/m", "cell": {"a": 6.405, "b": 3.726, "c": 6.704, "beta": 91.09}, "sites": [["Mn", "1a", 0, 0, 0], ["V", "1f", 0, 0.5, 0.5], ["Te", "2m", 0.2518, 0, 0.332], ["Te", "2n", 0.2447, 0.5, 0.8366]]}}, "notes_on_the_results": {"notes": ["Through its 6 Te, Mn shares edges with 2 Mn and 4 V. Through its 6 Te, V shares edges with 4 Mn and 2 V.", "The strongest bonds, judged by their lengths, form layers, and the shortest contact between those is Te–Te at 3.73 Å.", "The MnTe₂ in the mixture lies 5 meV per atom below a measured form, which is in space group Pa-3 (COD 1011352)."]}, "run_times": {"relaxation_and_ground_state": ["The learned potential PET-OMat, first guess at the structure, which DFT may not use (6 atoms): 10 s on 4 vCPUs (AMD EPYC).", "r²SCAN+rVV10 single point (6 atoms, 60 k-points, spin-polarised): 9 s on 4 vCPUs (AMD EPYC).", "r²SCAN+rVV10 single point, 17 runs (spin-polarised, light settings): from 6 s (6 atoms, 216 k-points) to 49 s (24 atoms, 72 k-points) on 16 vCPUs (AMD EPYC), summing to 3.7 min.", "r²SCAN+rVV10 relaxation, 4 runs (spin-polarised): from 20 s (6 atoms, 240 k-points, 7 steps) to 37 s (12 atoms, 112 k-points, 6 steps) on 16 vCPUs (AMD EPYC), summing to 2.0 min.", "r²SCAN+rVV10 single point with band energies (6 atoms, 560 k-points, bands at 384 k-points, spin-polarised): 14 s on 16 vCPUs (AMD EPYC).", "r²SCAN+rVV10 single point with density of states (6 atoms, 128 k-points, 1,024-point k-mesh for the density of states, spin-polarised): 10 s on 16 vCPUs (AMD EPYC).", "r²SCAN+rVV10+SOC single point with density of states (6 atoms, 128 k-points, 1,024-point k-mesh for the density of states): 37 s on 16 vCPUs (AMD EPYC).", "Together these used 1.8 vCPU-hours."]}}